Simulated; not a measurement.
{"formula": "Ag2CuPtO4", "space_group": "P2/m", "property": "surface energy and band edges", "of": {"face": "(1 0 -1)", "terminations": ["O, with AgCu at 0.91 Å beneath it as cut", "O, with AgPt at 0.60 Å beneath it as cut"]}, "method": {"name": "r²SCAN on a slab, with HSE06 for the band edges that are marked so", "program": "dft"}, "notes": ["The slab's two sides differ, so its energy and stress are their means, and any pair of numbers is in the order of the terminations.", "The slab is bare and stoichiometric. A learned potential (PET-OMat) chose its cut and starting positions, from which r²SCAN relaxed it, with its middle held.", "The values leave out spin–orbit coupling.", "The remaining notes are on the crystal's structure and ground state.", "r²SCAN can choose the wrong magnetic order, or give one to a crystal that really has none."], "caution": "Some of these results are doubtful; see the notes after them.", "structure": {"cell": {"a": 6.395, "b": 3, "c": 6.293, "beta": 119.45}, "sites": [["Ag", "1a", 0, 0, 0], ["Ag", "1d", 0.5, 0, 0], ["Cu", "1c", 0, 0, 0.5], ["Pt", "1h", 0.5, 0.5, 0.5], ["O", "2m", 0.3675, 0, 0.2578], ["O", "2n", 0.2085, 0.5, 0.5423]], "relaxed_in": "r²SCAN", "starting_structure": "a calculated one, made by putting other elements into a structure from the Materials Project or the Crystallography Open Database and relaxing it with the learned potential PET-OMat", "slab": {"atoms": 48, "thickness_A": 16.4, "surface_cell": {"a": 6.0, "b": 7.07, "gamma": 115.1}}}, "values": {"mean_surface_energy_J_per_m2": null, "ionisation_energy_eV": null, "electron_affinity_eV": null}, "ground_state": {"method": "r²SCAN", "program": "dft", "energy_above_hull_meV_per_atom": 0, "magnetic_order": "antiferromagnetic"}, "notes_on_the_results": {"notes": ["Those differ slightly, which adds to the error of any difference between the runs, and can by itself fail a check.", "The slab, or the cell that it's set against, may not have kept the crystal's state of spins and orbitals, since the slab has under a quarter of that cell's gap. So its figures are unreliable, and none is given as a value.", "The cut breaks 5.2 Ag–O (2.17 Å) and 5.2 Pt–O (2.01 Å) bonds per nm², besides 5.2 Ag–Ag (3.20 Å) contacts, for the two new faces together.", "The remaining notes are on the crystal's structure and ground state.", "Without a U, the gap in r²SCAN of a compound with moments on an open d shell can be several times too narrow."], "on_the_method": {"known_error": "None applies, since it gives no value."}}, "run_times": {"this_property": ["The learned potential PET-OMat, first guess at the structure, which DFT may not use (16 atoms): 13 s on 4 vCPUs (AMD EPYC).", "The learned potential PET-OMat, screening and relaxations of candidate slabs, 3 runs (at most 96 atoms): from 1.9 min (1 face) to 6.7 min (12 faces) on 16 vCPUs (Intel Xeon), summing to 12 min.", "r²SCAN single point, with its SCF unconverged (48 atoms, 25 k-points, spin-polarised, cell with vacuum): 8.9 min on 16 vCPUs (AMD EPYC).", "r²SCAN single point (48 atoms, 25 k-points, spin-polarised, cell with vacuum): 12 min on 32 vCPUs (Intel Xeon).", "r²SCAN single point, 20 runs (spin-polarised): from 16 s (16 atoms, 175 k-points) to 24 min (96 atoms, 45 k-points, cell with vacuum) on 16 vCPUs, summing to 1.8 h.", "r²SCAN relaxation in a fixed cell, 8 runs (spin-polarised, cell with vacuum): from 69 s (32 atoms, 36 k-points, 3 steps) to 44 min (96 atoms, 18 k-points, 8 steps) on 16 vCPUs, summing to 64 min.", "HSE06 single point with band energies (16 atoms, 32 k-points, bands at 4 k-points, spin-polarised): 30 s on 16 vCPUs (AMD EPYC).", "r²SCAN single point with band energies (16 atoms, 32 k-points, bands at 1 k-point, spin-polarised): 13 s on 4 vCPUs (AMD EPYC).", "r²SCAN single point with band energies (16 atoms, 5×5×5 k-mesh, bands at 1 k-point, spin-polarised): 12 s on 16 vCPUs (Intel Xeon).", "HSE06 single point, 2 runs (32 atoms, 16 k-points, spin-polarised, cell with vacuum): 7.9 to 9.1 min each on 16 vCPUs (Intel Xeon).", "HSE06 single point (64 atoms, 8 k-points, spin-polarised, cell with vacuum): 30 min on 32 vCPUs (AMD EPYC).", "r²SCAN relaxation in a fixed cell, with its SCF unconverged, 2 runs (64 atoms, 8 k-points, spin-polarised, cell with vacuum): 18 min and 45 min (2 steps) on 16 vCPUs.", "r²SCAN relaxation in a fixed cell, 2 runs (64 atoms, 8 k-points, spin-polarised, cell with vacuum): 70 min (8 steps) and 98 min (7 steps) on 32 vCPUs.", "r²SCAN relaxation in a fixed cell (32 atoms, 16 k-points, spin-polarised, cell with vacuum, 7 steps): 9.3 min on 16 vCPUs (Intel Xeon).", "Together these used 187 vCPU-hours.", "These runs were for 3 cuts of its faces together."]}}